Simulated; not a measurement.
{"formula": "BaU2S5", "space_group": "P2_1/c", "property": "effective masses", "method": {"name": "r²SCAN without spin–orbit coupling or phonons, as the bare bands' conductivity masses, averaged over each edge's carriers at 300 K", "program": "The DFT code and BoltzTraP2 26.3.1"}, "notes": ["A carrier's mass is the harmonic mean over directions.", "The distance to the next band is the least at one k-point, among the states within 0.1 eV of the edge.", "A density-of-states mass is that of one band with both spins which would hold as many carriers.", "The moments are held in their order, which a real crystal may have lost at 300 K. Another order, even of nearly the same energy, can halve or double a heavy mass.", "Values are capped at 50 mₑ. A heavier mass is only rough, and the interpolation's noise can make it far too light.", "In reality an actinide's 5f bands are much changed by spin–orbit coupling and by correlation, which are left out, so the figures for any edge that is made of them are only a rough guide.", "Coordinates of k are in the reciprocal axes of the conventional cell.", "The remaining notes are on the crystal's structure and ground state.", "A partly filled 5f shell has several states in r²SCAN, and a calculation can end in one that is up to 0.1 eV per atom above the lowest, with another gap and another ranking of the magnetic orders.", "The ground state's moments on uranium are the spins alone, without the orbital moments that spin–orbit coupling brings. The real moments on uranium, and their order, may be quite different, or they may vanish.", "r²SCAN puts the filled 5f levels of uranium too high and the empty ones too low, so the real gap may be much wider than r²SCAN's.", "r²SCAN can choose the wrong magnetic order, or give one to a crystal that really has none."], "caution": "Some of these results are doubtful; see the notes after them.", "values": {"electron_mass_mₑ": 12, "electron_masses_by_direction_mₑ": {"at 6° from c": 5.6, "along b": 16, "at 6° from the normal to the bc plane": "over 50"}, "electron_density_of_states_mass_mₑ": 8.2, "effective_density_of_conduction_states_at_300_K_per_cm3": 5.9e+20, "conduction_bottom_at": "zone-boundary point k = (0, 0.5, 0.5)", "distance_to_the_next_conduction_band_of_its_spin_eV": 0.0, "distance_to_the_conduction_bottom_of_the_other_spin_eV": 0.83, "hole_mass_mₑ": 10, "hole_masses_by_direction_mₑ": {"along a": 5.7, "along b": 11, "along c": 38}, "hole_density_of_states_mass_mₑ": 4.6, "effective_density_of_valence_states_at_300_K_per_cm3": 2.5e+20, "valence_top_at": "Γ", "distance_to_the_next_valence_band_of_its_spin_eV": 0.0, "distance_to_the_valence_top_of_the_other_spin_eV": 0.75}, "structure": {"cell": {"a": 8.502, "b": 7.601, "c": 11.88, "beta": 90.63}, "sites": [["Ba", "4e", 0.0089, 0.054, 0.3316], ["U", "4e", 0.2546, 0.5638, 0.4932], ["U", "4e", 0.4974, 0.5183, 0.1785], ["S", "4e", 0.0335, 0.1768, 0.0722], ["S", "4e", 0.2759, 0.6877, 0.7139], ["S", "4e", 0.283, 0.1589, 0.811], ["S", "4e", 0.2943, 0.5487, 0.9978], ["S", "4e", 0.4603, 0.1585, 0.1004]], "relaxed_in": "r²SCAN", "starting_structure": "a measured one from the Crystallography Open Database"}, "ground_state": {"method": "r²SCAN", "program": "dft", "energy_above_hull_meV_per_atom": 0, "magnetic_order": "ferromagnetic"}, "notes_on_the_results": {"notes": ["Electrons, whose edge lies at the zone-boundary point k = (0, 0.5, 0.5): 5.63 mₑ at 6° from c, 15.6 along b and 63 at 6° from the normal to the bc plane, with a harmonic mean of 11.6. Their density-of-states mass, that of one band with both spins which would hold as many carriers as all their valleys do, is 8.16 mₑ. Two bands of one spin meet at the edge, to within 5 meV. The other spin's edge lies about 0.83 eV higher.", "HSE06 puts the conduction bottom at Γ, so the electrons' masses may differ from these.", "The gap of these bands, 0.37 eV, is well under HSE06's, 1.82, so their edges may be other states than the real ones, or have other shapes.", "The remaining notes are on the crystal's structure and ground state.", "The ground state's band edges weren't searched for again with spin–orbit coupling, so its gap with that may be too wide."], "on_the_method": {"known_error": "We have no test on magnets or on bands as narrow as its electrons' and holes', whose masses depend strongly on the functional, and whose real carriers often hop as small polarons."}}, "run_times": {"this_property": ["r²SCAN single point with band energies, 7 runs (32 atoms, 60 k-points, spin-polarised): from 87 s (bands at 26 k-points) to 4.0 min (bands at 160 k-points) on 16 vCPUs (AMD EPYC), summing to 20 min.", "BoltzTraP2, band interpolation and Boltzmann transport (32 atoms, 26 bands, 382 irreducible k-points): 7 s on 4 vCPUs (AMD EPYC).", "Together these used 5.4 vCPU-hours."]}}